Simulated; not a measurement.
{"formula": "Sr2InTaO6", "space_group": "I4/m", "property": "point defect", "of": {"defect": "Mn on Ta's site"}, "method": {"name": "r²SCAN supercell at one k-point, searched from several starting structures in PBEsol, corrected for its size, and set against HSE06's band edges", "program": "VASP 6.6.1, with our DFT code for the band edges and the permittivity, and pydefect 0.10.1 for the correction", "known_error": "Twenty-nine levels of Ti to Cu, nearly all in tetrahedral semiconductors, were 0.2 eV from measured ones on average, but both in gaps of over 3.5 eV were 0.8 too high; formation energies were 0.5 eV off for Schottky and Frenkel pairs, nearly all in halides, and a like calculation of neutral oxygen vacancies was 0.8 eV off."}, "notes": ["Charges from +3 to −4 were calculated, in a supercell of 60 atoms whose images lie 9.9 Å apart. There, at one mean-value k-point, away from Γ, VASP relaxed 48 defect structures with PBEsol, and then, with r²SCAN, the best at each charge that the defect held. A relaxation stops, often at its first step in the second functional, once it is predicted to gain under 4 meV more in the first or 8 meV in the second, and that gain is counted. One that runs out of steps may have up to 50 meV left. The size correction (after Kumagai and Oba) uses a static permittivity of 20 to 28 by axis.", "The band edges are HSE06's, by our DFT code, 5.9 eV apart. Aligned by the mean electrostatic potential, HSE06's valence-band top lies 0.75 eV below r²SCAN's, and its conduction-band bottom 0.31 eV above r²SCAN's, whose gap is 4.84 eV with the supercell's settings. These values leave out spin–orbit coupling, which narrows the ground state's gap by 0.04 eV. Unless it is said below, a deep level stays put while those edges move, so its depth changes by that edge's shift.", "Only the nearest neighbours are listed, so longer bonds may be left out.", "The remaining notes are on the crystal's structure and ground state.", "A real form can lie above another if it is made at high pressure or temperature. DFT can also misrank two forms, as r²SCAN puts rutile above anatase, and hcp Co above bcc.", "In a wide-gap oxide of Ti, V, Nb, Ta, Mo or W, the gap in r²SCAN is typically 0 to 15% below the measured edge of absorption, by our tests."], "caution": "Some of these results are doubtful; see the notes after them.", "structure": {"cell": {"a": 5.707, "c": 8.248}, "sites": [["Sr", "4d", 0, 0.5, 0.25], ["In", "2a", 0, 0, 0], ["Ta", "2b", 0, 0, 0.5], ["O", "4e", 0, 0, 0.2596], ["O", "8h", 0.2063, 0.3144, 0]], "relaxed_in": "r²SCAN", "starting_structure": "a calculated one from the Materials Project"}, "values": {"stable_charges": null, "transition_levels": null, "formation_energy_with_fermi_level_at_valence_band_top_eV": null, "formation_energy_with_fermi_level_in_mid_gap_eV": null}, "ground_state": {"method": "r²SCAN", "program": "our DFT code", "energy_above_hull_meV_per_atom": 7, "magnetic_order": "none"}, "notes_on_the_results": {"notes": ["The perfect crystal gains by a distortion that a defect or a carrier set off in another calculation, so it is probably unstable at 0 K, and these numbers are for the undistorted form.", "The defect's levels aren't settled, since at a charge of −4 the whole cell rearranged. Started from the same rearrangement, the perfect supercell gains nothing that matters in PBEsol, so the rearrangement is the defect's own, and reaches too far for this cell.", "The study goes on without counting those runs of the defect, so none of the numbers below is settled. That leaves no calculated state at a charge of −4, though one there may be stable. It may lie far lower, so any formation energy below may be far too high, and any charge beyond those that were calculated is a guess. As the Fermi level rises through the gap, the defect's charge goes from +3 to +2, then +1, then 0, then −1, then −2, then −3. (+3/+2) lies 0.45 eV above the valence-band top and 5.45 eV below the conduction-band bottom. (+2/+1) lies 0.56 eV above the valence-band top and 5.34 eV below the conduction-band bottom. (+1/0) lies 0.84 eV above the valence-band top and 5.06 eV below the conduction-band bottom. (0/−1) lies 1.19 eV above the valence-band top and 4.71 eV below the conduction-band bottom. (−1/−2) lies 3.81 eV above the valence-band top and 2.08 eV below the conduction-band bottom. (−2/−3) lies 4.32 eV above the valence-band top and 1.58 eV below the conduction-band bottom.", "At a charge of +2, with two unpaired electrons and 47% of the atoms' spin on one Mn, it has 6 O at 1.81 to 1.89 Å, where Ta had 6 O at 1.98 Å. At a charge of +1, with one unpaired electron and 63% of the atoms' spin on one Mn, it has 6 O at 1.82 to 2.05 Å, where Ta had 6 O at 1.98 Å. At a charge of +3, with one unpaired electron and 39% of the atoms' spin on one Mn, it has 6 O at 1.71 to 2.09 Å, where Ta had 6 O at 1.98 Å. At a charge of 0, with two unpaired electrons and 86% of the atoms' spin on one Mn, it has 6 O at 1.87 to 1.94 Å, where Ta had 6 O at 1.98 Å. At a charge of −1, with three unpaired electrons and 96% of the atoms' spin on one Mn, it has 6 O at 1.93 Å, where Ta had 6 O at 1.98 Å.", "Formation energy, not settled: −0.24 eV with the Fermi level in mid-gap (−0.33 eV at the valence-band top and −6.85 eV at the conduction-band bottom), under the conditions of growth that favour the defect most, with chemical potentials, counted from the elements at 0 K, of −4.60 eV for Mn and −9.58 eV for Ta, in equilibrium with O₂ gas at 1000 K and 1 bar, solid SrIn₂O₄ from the Materials Project, solid SrMnO₃ from the Materials Project and solid Sr₇Mn₄O₁₅ from the Materials Project. Where the energy is below zero, the defect would form until it had moved the Fermi level.", "At a charge of −2 the defect can capture a hole from the valence-band top, which frees 3.81 eV. Its luminescence isn't settled, since its levels aren't, so these numbers are only for information. The atoms then move, by 2.6 amu^½ Å in mass-weighted distance, and give 1.05 eV to phonons, so the emission peaks at 2.76 eV. Of that relaxation, 0.40 eV is the correction for the cell's size, mostly for the ions' polarisation beyond it. The motion and its forces are only those within the cell. By the forces that set off that motion, the phonons' mean energy is 68 meV, and so the Huang–Rhys factor is 15. That makes the band 0.63 eV wide at half its height in the cold, and 0.68 eV at 300 K. The two states' parabolas cross 1.8 eV up, which is the classical barrier to capture without light. Any error in HSE06's gap passes into these energies.", "Where Mn has a partly filled d or f shell, its levels are less sure, since r²SCAN misplaces such a shell. The spin isn't settled, since with five unpaired electrons the charge of +1 lies only about 0.02 eV higher than with one; and with four unpaired electrons the charge of 0 lies only about 0.03 eV higher than with two.", "These further numbers aren't settled. A state at a charge of −4 isn't counted, since the whole cell rearranged. If it is counted, then by r²SCAN's own states, at +3, +2, +1, 0, −1, −2, −3 and −4, (−3/−4) lies 0.45 eV below the conduction-band bottom.", "The remaining notes are on the crystal's structure and ground state.", "The crystal lies 7 meV per atom above another structure of this formula, a measured one (COD 1544359) in space group P2_1/c."]}, "run_times": {"this_property": ["Our DFT code, HSE06 single point with band energies (10 atoms, 4×4×4 k-mesh, bands at 3 k-points): 43 s on 16 vCPUs (AMD EPYC).", "Our DFT code, r²SCAN single point with band energies (10 atoms, 5×5×5 k-mesh, bands at 4 k-points): 7 s on 4 vCPUs (AMD EPYC).", "Our DFT code, r²SCAN DFPT Γ-point phonons, permittivity and Born charges with their ground state (10 atoms, 4×4×4 k-mesh, further k-points of its own for the field's response): 16 s on 16 vCPUs (AMD EPYC).", "pydefect, finite-size charge corrections, 53 runs: 2 to 3 s each on 4 vCPUs, summing to 1.9 min.", "Its runs, timed or not, include those on the perfect crystal, and any on an element, but not those behind its hull of competing phases."]}}